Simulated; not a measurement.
{"subject": "Diffusion of one Cu adatom on Co(0001) with In in a quarter of its top layer", "series": ["Adatoms on Co(0001) with In in a quarter of its top layer, in which the adatom changes", "Cu adatoms on Co(0001), with a solute in a quarter of its top layer, in which the solute changes"], "substrate": "The cell has Co₆₀In₄ and one adatom, in 10.06 × 10.06 Å at 60°, and is 22.0 Å high. It was cut from the hcp crystal (a = 2.516 Å in RPBE, and r²SCAN+rVV10's c/a of 1.626), with close-packed rows along x, and its lowest 32 atoms are held. The added element's arrangement is a chosen model, p(2×2), and wasn't compared with others, such as mixed, clustered or misfitted ones. In RPBE the slab's moments of over 0.3 μB are all parallel. The clean slab was relaxed in each semilocal method, also from one random shake, which found nothing lower by over 0.02 eV. No other reconstruction was tried, whatever the real face does.", "method": {"RPBE": "Plane-wave PAW in the DFT code, with a cutoff of 420 eV (the middle of a smooth one), 3 × 3 k-points centred on Γ, Gaussian smearing of 0.15 eV extrapolated to zero, and a dipole correction. Spin is collinear, with a free moment. Each site and saddle is converged to 0.03 eV/Å on DFT's own forces, and each saddle's DFT curvature along its path is negative or nearly zero, unless a doubt says otherwise. Forces had an SCF tolerance of 1e-6 eV an atom, which is looser than the default. Each energy had the default, and the program's search for lower electronic states. In a magnetic slab that search keeps the order of the slab's moments.", "r²SCAN+rVV10": "Converged in the same way at its own lattice constant (-2.1%), with a cutoff of 510 eV. Its points began at RPBE's, and it had no search of its own for other sites or paths.", "search": "The learned potential PET-OMat-S v1.0.0, corrected to this case's 10 RPBE points, proposed the structures. From 9 unlike places it found 2 sites and traced 1 path between sites, and 5 exchanges with one surface atom, of which DFT followed the lowest if it came within about 0.6 eV of the hops. Every energy here is DFT's, but which sites a saddle joins, and the stability of each point in other directions, rest on that corrected potential. An exchange that DFT didn't follow can still end far below the adatom's lowest site.", "left_out": "The energies have no zero-point or thermal part, and no spin–orbit coupling. The cell is neutral, and the surface has no defects but those named."}, "known_errors": ["No measurement on a strained, capped, alloyed or partly covered metal was compared. Against 87 measured barriers on flat faces, mostly of metals, r²SCAN+rVV10's median error is 26% (0.08 eV), more often too high than too low, which misses our mark of 20%. Between cases that share an adatom or a substrate and differ by over 0.1 eV, it has the right order in 169 of 186 pairs, with a mean error of 47% of the mean difference. The measurements have errors too, and those of different laboratories sometimes differ severalfold. On the 67 that all three have, the median errors are 25% in r²SCAN+rVV10, 26% in PBEsol and 19% in RPBE.", "Against 26 measured adsorption energies of metal atoms, nearly all on metals, r²SCAN+rVV10's median error is 26% (0.53 eV; always guessing the measured median gives 15%), and it binds too strongly in 21. That misses our mark of 10%.", "A harder search from other starts, begun on another potential, was made for 24 random cases of this sort. It changed none of 31 barriers by over 0.03 eV, and 2 more had a value in only one of the searches. Rearranged structures are only met by chance, and it met one over 0.1 eV below the usual search's lowest in 1 of those cases. In one its lowest site was 1.6 eV (20%) higher.", "In 15 random cases on flat metals, two more layers with a finer k-mesh and more vacuum changed barriers by a mean of 0.01 eV (2% of their mean size) and at most 0.03 eV, and adsorption energies by a mean of 0.04 eV (1% or less of their mean size) and at most 0.14 eV. In 1 case the larger cell gave no barrier. In one more the two cells' lowest sites were unlike structures, 2.8 eV apart.", "In 11 random cases on flat metals, a wider cell changed barriers by a mean of 0.01 eV (3% of their mean size) and at most 0.07 eV, and adsorption energies by a mean of 0.04 eV (1% of their mean size) and at most 0.11 eV. In one more the two cells' lowest sites were unlike structures, 1.1 eV apart."], "meanings": "An adsorption energy is from the clean slab and the free atom, and is negative where the atom binds. A barrier for hopping is the highest saddle on the lowest route that was found from the adatom's lowest site to a copy of it, less that site's energy. A structure counts as rearranged, and not as a site, if an atom of the slab has left its place, or if the adatom lies over 2 Å below where it would touch the slab from above (by covalent radii).", "energies_eV": {"barrier for hopping, in the easiest direction": {"RPBE": 0.478, "r²SCAN+rVV10": 0.531}, "adsorption energy": {"RPBE": -2.644, "r²SCAN+rVV10": -3.396}}, "rates_per_second": {"about": "At 25, 100, 250 and 400 °C, for crossing one copy of that saddle from the site that its barrier counts from, by transition-state theory with no tunnelling or recrossing. Every method takes RPBE's prefactors, which treat the adatom alone, on a held slab, as a quantum harmonic oscillator. The prefactors haven't been checked against measurements, and an error of 0.1 eV in a barrier changes a rate 49-fold at 25 °C and 5.6-fold at 400 °C.", "hopping, in the easiest direction": {"prefactor": "2.3e12, 2.3e12, 2.3e12, 2.3e12 (from vibrations of 2.4, 2.5 and 5.1 THz at the site, and 2.6 and 5.2 THz across the saddle)", "RPBE": "1.9e4, 8.0e5, 5.7e7, 6.0e8", "r²SCAN+rVV10": "2.4e3, 1.5e5, 1.8e7, 2.4e8"}}, "routes_in_RPBE": {"barrier for hopping, in the easiest direction": "Routes of this height span the whole plane. On the corrected potential one of them has 2 moves, of 2.9 and 2.9 Å, and advances by (2.5, -4.3) Å."}, "sites_and_saddles_in_RPBE": {"lowest site": {"place": "an fcc hollow (above no atom of the second layer)", "nearest_neighbours_A": "3 Co at 2.46, 3 In at 3.04", "height_over_the_clean_slab's_outermost_atom_A": 0.96, "most_displaced_atom_of_the_slab": "In, by 0.07 Å", "adatom's_Bader_charge_e": -0.09, "adatom's_Hirshfeld_moment_muB_along_the_top_layer's": 0.03, "change_in_the_work_function_eV": -0.18, "atoms_around_the_adatom_A": "Cu 0.00 0.00 0.00; Co -1.29 0.75 -1.96; Co 0.00 -1.49 -1.96; Co 1.29 0.75 -1.96; In -2.51 -1.45 -0.90; In 0.00 2.90 -0.90; In 2.51 -1.45 -0.90; Co -1.27 -0.73 -3.90; Co 0.00 1.47 -3.90; Co 1.28 -0.73 -3.90"}, "saddle of the hop": {"energy_over_the_lowest_site_eV": 0.478, "place": "the site atop an atom", "nearest_neighbours_A": "1 Co at 2.30, 2 In at 2.78", "height_over_the_clean_slab's_outermost_atom_A": 1.2, "most_displaced_atom_of_the_slab": "Co, by 0.10 Å", "adatom's_Bader_charge_e": -0.03, "adatom's_Hirshfeld_moment_muB_along_the_top_layer's": 0.03, "change_in_the_work_function_eV": -0.22, "adatom's_rough_share_of_the_motion_along_the_path": 0.95, "atoms_around_the_adatom_A": "Cu 0.00 0.00 0.00; Co 0.01 -0.01 -2.30; In -1.26 -2.21 -1.12; In 1.28 2.20 -1.12; Co -2.50 -0.01 -2.18; Co -1.24 2.17 -2.18; Co 1.26 -2.19 -2.18; Co 2.52 0.00 -2.18"}, "other site 1": {"energy_over_the_lowest_site_eV": 0.044, "place": "an hcp hollow (above an atom of the second layer)", "nearest_neighbours_A": "3 Co at 2.46, 3 In at 3.04", "height_over_the_clean_slab's_outermost_atom_A": 0.96, "most_displaced_atom_of_the_slab": "In, by 0.06 Å", "adatom's_Bader_charge_e": -0.08, "adatom's_Hirshfeld_moment_muB_along_the_top_layer's": 0.07, "change_in_the_work_function_eV": -0.19, "atoms_around_the_adatom_A": "Cu 0.00 0.00 0.00; Co -1.29 -0.74 -1.96; Co 1.29 -0.74 -1.96; Co 0.00 1.49 -1.96; In 0.00 -2.90 -0.91; In -2.51 1.45 -0.91; In 2.51 1.45 -0.91; Co 0.00 0.00 -3.92"}}, "clean_surface": {"work_function_eV": {"RPBE": 4.1, "r²SCAN+rVV10": 4.26}, "largest_Hirshfeld_moment_of_an_atom_muB": {"RPBE": 1.84, "r²SCAN+rVV10": 1.84}}, "free_atom": {"moment_muB": {"RPBE": 1.0, "r²SCAN+rVV10": 1.0}}, "run_times": ["r²SCAN+rVV10 relaxation of a bulk metal in the DFT code (2 atoms): 14 s on 8 vCPUs (AMD EPYC).", "r²SCAN+rVV10 relaxation of a clean slab (64 atoms): 341 s on 16 vCPUs (AMD EPYC).", "RPBE relaxation of a bulk metal in the DFT code (2 atoms): 13 s on 8 vCPUs (AMD EPYC).", "RPBE relaxation of a clean slab, 2 runs (64 atoms): 29 to 383 s each on 16 vCPUs (AMD EPYC, Intel Xeon).", "search for sites and paths on the learned potential PET-OMat-S v1.0.0 (65 atoms): 144 s on 8 vCPUs (AMD EPYC).", "RPBE single points that steer the search in the DFT code, 3 runs (65 atoms): 82 to 781 s each on 16 vCPUs (AMD EPYC, Intel Xeon).", "search for sites and paths on the learned potential PET-OMat-S v1.0.0, corrected to the DFT points so far, 2 runs (65 atoms): 119 to 211 s each on 8 vCPUs (AMD EPYC, Intel Xeon).", "RPBE points that settle a minimum, and its search for lower states, in the DFT code, 2 runs (65 atoms): 216 to 615 s each on 16 vCPUs (Intel Xeon, Intel Xeon 6975P-C).", "RPBE points that settle a saddle, and its search for lower states, in the DFT code (65 atoms): 205 s on 16 vCPUs (AMD EPYC).", "RPBE single point of a clean slab, with the search for lower states, in the DFT code (64 atoms): 182 s on 16 vCPUs (AMD EPYC).", "RPBE states of a free atom in the DFT code (1 atoms): 11 s on 8 vCPUs (AMD EPYC).", "RPBE single points for the adatom's vibrations in the DFT code, 2 runs (65 atoms): 247 to 363 s each on 16 vCPUs (AMD EPYC).", "r²SCAN+rVV10 single point of a clean slab, with the search for lower states, in the DFT code (64 atoms): 453 s on 16 vCPUs (Intel Xeon).", "r²SCAN+rVV10 states of a free atom in the DFT code (1 atoms): 30 s on 8 vCPUs (AMD EPYC).", "r²SCAN+rVV10 points that settle a minimum, and its search for lower states, in the DFT code, 2 runs (65 atoms): 453 to 710 s each on 16 vCPUs (AMD EPYC 9755, Intel Xeon).", "r²SCAN+rVV10 points that settle a saddle, and its search for lower states, in the DFT code (65 atoms): 842 s on 16 vCPUs (AMD EPYC 9755)."]}